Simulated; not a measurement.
{"film": "amorphous InGaZnO₄ (cooled at 270 K/ps)", "defect": "one H in an oxygen vacancy", "series": "Single H atoms in oxygen vacancies in amorphous InGaZnO₄ (cooled at 270 K/ps), from site to site", "method": "Plane-wave PAW DFT in our DFT code, at the one k-point (¼, ¼, ¼) and at the film's own fixed lattice. r²SCAN found the structures, with the middle of a smooth cutoff at 330 eV in the searches and then at 540 eV. HSE06, DD-PBE0 and HISS are single points at those structures, at 510 eV. DD-PBE0 has 1/ε∞ = 0.279 of exact exchange, by the film's calculated ε∞, and HISS is a double range-separated hybrid. An even number of electrons was relaxed without spin, and then tested for a lower magnetic state in r²SCAN, but in the hybrids only at saddles with a narrow gap. \"HSE06, relaxed\" is no single point, but has each structure converged again in HSE06. At each charge DFT relaxed starting structures about the site, and for a full shell that stayed there a learned potential proposed more. The lowest form at the site was taken, which needn't be the lowest in the cell. Where hops were searched, it then settled, step by step, into any lower minimum that it reaches with its electrons kept, either over less than 0.2 eV or, if that minimum is no hop away, by a way no higher than its lowest hop. Values are for the settled form unless they say otherwise. Only forms with the H on metal were searched, and a hydroxyl beside trapped electrons may lie lower. Further electrons count as the defect's if a metal within 4.2 Å of the H has a good share of them, so their trap may be a new bond beside it. Some starts at −1 moved metals or an O by 1 to 3 Å to make room for one, and how fast such a form arises is unknown. The learned potential followed up only the first round of those starts, and only where that gave a new or lower form. A formation energy has the Fermi level at the conduction edge, counts O from ½O₂ and H from ½H₂ at rest, and has Kumagai and Oba's correction for a charge's images. A level (q/q′) is the Fermi level at which those charges tie. Levels are counted from the same method's conduction edge in the perfect cell, with its atoms at rest, so a negative one is in the gap and a positive one in the band. That edge is at Γ, from a 2×2×2 mesh. Electrons that spread over more than a quarter of the atoms are the band's, and give no value. Atoms' shares and charges, lengths and harmonic wavenumbers are r²SCAN's. A free energy adds the ideal gas and three modes for each atom that comes or goes, and no other change in the film's vibrations or edges. To see whether the glass itself had relaxed, each full shell's form was undone, with any missing O put back in the best of up to 25 holes. A form one hop away wasn't, and may include such a gain. It's the end of one of the lowest few hops, and others may end lower. In, Ga and Zn count as bonded to O within 2.65, 2.35 and 2.5 Å, and to H within 2.45, 2.2 and 2.25. A bond to O is broken or made if it passes that by 0.15 Å on both sides. Coordinates are in Å from the O, the vacant site, the H or the middle of two H.", "film's_making": "The film is modelled by 8 cubic, periodic and stoichiometric cells of 168 atoms, with no surface and no hydrogen of their own. A learned potential cooled each from a melt, at 270 K/ps from 1,900 to 700 K, at no pressure. r²SCAN relaxed the cells to zero pressure, though a cube keeps a shear stress of about 1 GPa, and aged them: it put a vacancy (neutral, and +2) or a proton at each O, or a hydride beside each metal atom, relaxed, undid that and relaxed again, and kept any form that was over 0.04 eV lower with no O–O or metal–metal bond. A wider search can still find lower ones. A sputtered or ALD film isn't made so, and its structure may differ.", "known_errors": "At 34 sites r²SCAN's search was repeated with twice the effort and another seed. Of their 60 forms, 49 kept their energy within 0.05 eV. Seven came out lower, by up to 0.4 eV (about 30% of r²SCAN's gap), and four higher, by up to 0.75. Forms in five compositions were relaxed again in cells eight times as large, in r²SCAN at the lower cutoff and with no new search. Some bare vacancies then gave their electrons to the band, and fell by 0.4 to 1.5 eV (30% of r²SCAN's gap or more), so the small cell can hold forms that a film wouldn't. They were all three neutral ones whose filled level lay within 0.3 eV of the conduction edge, three of 13 from there to 0.7, and seven of nine at +1 within 0.6, but none of 13 deeper forms. With electrons kept at the defect, 39 levels moved by 0.05 eV (root mean square; 4% of that gap), and 81 formation energies by 0.06, but 20 others, in which more than five atoms move over 0.5 Å, by 0.18 (15%). At the same structures, 16 r²SCAN levels differed in VASP by 0.04 eV, and 40 formation energies by 0.07 (root mean squares; 3 and 5% of the gap). From each method's conduction edge, 29 levels lay on average 0.57 eV higher in r²SCAN than in the RPA with G₀W₀'s edge, and 0.40 higher in HSE06 (19 and 14% of G₀W₀'s gap). DD-PBE0's and HISS's differed from the RPA's by 2 and 5% of it (root mean squares), though their gaps are 17% wider. Those tests were made before starts that rearrange the film were added at −1. With about twice the starts, that form's energy then stayed within 0.05 eV at 11 of 16 sites, fell at two, by up to 0.7 eV (about half of r²SCAN's gap), and rose at three, by up to 0.5. In cells eight times as large, 20 forms with two electrons trapped beside one H were relaxed again too. Five of the nine whose filled level lay over r²SCAN's conduction edge or within 0.3 eV of it gave them to the band, but none of 11 deeper ones. With their electrons kept, their levels moved by 0.05 eV (root mean square; 3% of r²SCAN's gap). ", "lab_check": "We found no measured thermodynamic level or formation energy of this defect in an amorphous film, so those and their trends with composition are unchecked. In crystalline ZnO, r²SCAN makes H on an O site a shallow donor, as is observed. Five of hydrogen's harmonic wavenumbers in crystalline ZnO and In₂O₃ were 5.3% from measured ones in r²SCAN (root mean square, with the stretches' anharmonicity taken out), which just misses our bar of 5%. This defect's two were 8% low and 5% high. HSE06's gap of amorphous InGaZnO₄ is 21% under measured ones, and DD-PBE0's and HISS's are 8 to 9% over.", "cell": {"atoms": "In24 Ga24 Zn24 O96", "side_Å": 12.91, "film's_density_g/cm³": 5.75}, "site": "cell 6, site 118 (In2Ga), an O that was chosen at random, apart from its cell's others", "that_O_in_the_perfect_film": {"its_metals_(and_how_many_O_each_has)": "Ga at 1.82 Å (4 O), In at 2.14 Å (6 O), In at 2.32 Å (5 O)", "Bader_charge_e": -1.28, "electron's_potential_energy_over_the_mean_at_O_eV": -0.15, "atoms_within_3.5_Å_xyz": "O 0.00 0.00 0.00; Ga 1.05 -0.27 1.47; In -1.35 -1.32 -1.01; In 0.05 2.31 0.21; O 1.37 1.59 1.69; Zn 1.55 0.66 -2.22; O 0.41 2.13 -1.93; O -0.69 -2.84 0.22; O -1.95 2.32 -0.33; O 2.50 -0.92 -1.62; O -2.96 -1.10 0.69; O 2.84 -0.72 1.63; O -2.76 0.02 -1.91; O 0.77 -0.68 3.31"}, "cell's_gap_eV": {"r²SCAN": 1.33, "HSE06": 2.44, "DD-PBE0": 3.42, "HISS": 3.37, "HSE06, relaxed": 2.51}, "calculated_static_permittivity_in_the_correction": 12.3, "charges": [{"charge": "+1", "starting_structures": "29", "hydrogen_is": "H on metal", "hydrogen": [{"nearest_O_Å": 2.576, "its_metals": "Ga at 1.53 Å (3 O)", "Bader_charge_e": -0.36}], "has_settled_at_another_O_site": {"its_metals_(and_how_many_O_each_has)": "Zn at 1.93 Å (4 O), Zn at 1.94 Å (3 O), Zn at 1.98 Å (4 O), In at 2.34 Å (6 O)", "Bader_charge_e": -1.27, "electron's_potential_energy_over_the_mean_at_O_eV": 0.12}, "from_the_chosen_site_Å": 1.8, "film's_change": {"furthest_move": "O by 2.23 Å", "move_over_0.5_Å": "7 O, 7 Zn, 4 In and 2 Ga", "bonds_broken": "6 In–O, 2 Ga–O and 7 Zn–O", "bonds_made": "6 In–O, 2 Ga–O and 8 Zn–O"}, "atoms_within_3.5_Å_xyz": "H 0.00 0.00 0.00; Ga 1.34 0.05 -0.73; Ga -2.42 -0.11 0.73; O 1.49 -0.60 2.02; O -1.87 1.60 0.92; O -2.28 -0.93 -1.00; O -1.63 -1.54 1.55; O 1.00 -0.34 -2.53; O 2.10 1.75 -0.86; O 2.93 -0.86 -0.32; O -0.20 -2.84 -1.50; In -0.75 -1.42 -2.92; In -1.71 -2.88 -0.08; In -0.10 -1.51 2.99; O -0.40 1.22 3.13; In 1.80 1.28 2.71", "H's_wavenumbers_cm⁻¹": [2061, 678, 507], "formation_energy_eV": {"r²SCAN": 2.21, "HSE06": 2.06, "DD-PBE0": 2.45, "HISS": 2.4, "HSE06, relaxed": 2.11}, "of_which_the_images'_correction_in_r²SCAN_eV": 0.05, "formation_energy_at_the_chosen_site,_before_it_settles_eV": {"r²SCAN": 2.62, "HSE06": 2.58, "DD-PBE0": 3.02, "HISS": 3.18, "HSE06, relaxed": 2.6}, "to_add_for_a_free_energy_eV": {"note": "Those two gases can't be in equilibrium together. In H₂, water sets a far lower potential for O, which wasn't calculated."}}, {"charge": "0", "starting_structures": "10, of which 7 gave electrons to the conduction band", "hydrogen_is": "H on metal", "hydrogen": [{"nearest_O_Å": 2.499, "its_metals": "In at 1.79 Å (5 O), Zn at 1.96 Å (3 O)", "Bader_charge_e": -0.44}], "trapped_electrons": {"of_the_highest_filled_level": "Ga with 3 O has 42% (and gains 0.55 e)"}, "from_the_chosen_site_Å": 1.16, "film's_change": {"furthest_move": "O by 0.46 Å", "bonds_broken": "1 In–O"}, "trapped_electrons'_Kohn–Sham_level_eV": {"r²SCAN": -0.29, "HSE06": -0.8, "DD-PBE0": -1.68, "HISS": -1.39, "HSE06, relaxed": -0.83}, "formation_energy_eV": {"r²SCAN": 4.12, "HSE06": 3.95, "DD-PBE0": 3.97, "HISS": 4.16, "HSE06, relaxed": 3.95}}, {"charge": "−1", "starting_structures": "87, of which 29 gave electrons to the conduction band, 5 went to another place or bonding and 1 trapped their charge elsewhere in the film", "hydrogen_is": "H on metal", "hydrogen": [{"nearest_O_Å": 2.241, "its_metals": "Ga at 1.51 Å (3 O)", "Bader_charge_e": -0.32}], "trapped_electrons": {"of_the_highest_filled_level": "In with 3 O has 24% (and gains 0.71 e), Zn with 4 O has 8% (and gains 0.17 e)", "closest_of_those_metals": "In–Zn at 3.01 Å, against 3.38 in the perfect film"}, "from_the_chosen_site_Å": 1.17, "film's_change": {"furthest_move": "O by 2.61 Å", "move_over_0.5_Å": "3 O, 1 Zn and 1 In", "bonds_broken": "2 In–O and 3 Zn–O", "bonds_made": "1 In–O and 2 Zn–O"}, "atoms_within_3.5_Å_xyz": "H 0.00 0.00 0.00; Ga 1.01 0.63 0.92; O -0.92 -1.91 -0.73; In -1.63 -0.38 -1.95; O -0.62 1.40 -2.15; O 0.80 0.23 2.79; O 1.20 2.48 0.99; O 2.85 0.27 1.04; O -3.15 -0.21 -0.13; O 1.60 -2.50 1.17; O 2.30 -0.06 -2.24; O -2.16 -0.83 2.32; In -2.40 -2.19 0.71; Zn 3.25 -0.55 -0.67; Zn 1.31 1.61 -2.73; In -0.16 3.43 -0.48", "H's_wavenumbers_cm⁻¹": [2177, 546, 452], "trapped_electrons'_Kohn–Sham_level_eV": {"r²SCAN": 0.35, "HSE06": 0.01, "DD-PBE0": -0.75, "HISS": -0.22, "HSE06, relaxed": -0.33}, "formation_energy_eV": {"r²SCAN": 4.2, "HSE06": 3.78, "DD-PBE0": 3.43, "HISS": 3.74, "HSE06, relaxed": 3.68}, "of_which_the_images'_correction_in_r²SCAN_eV": 0.14, "to_add_for_a_free_energy_eV": {"note": "Those two gases can't be in equilibrium together. In H₂, water sets a far lower potential for O, which wasn't calculated."}}], "level_(+1/−1)_from_the_conduction_edge_eV": {"r²SCAN": 0.99, "HSE06": 0.86, "DD-PBE0": 0.49, "HISS": 0.67, "HSE06, relaxed": 0.79}, "stable_charge_at_the_conduction_edge,_before_any_hop": {"r²SCAN": "+1", "HSE06": "+1", "DD-PBE0": "+1", "HISS": "+1", "HSE06, relaxed": "+1"}, "those_methods_agree_on_it": true, "formation_energy_of_this_site's_vacancy_with_no_H,_before_any_settling_elsewhere,_by_charge_eV": {"+2": {"r²SCAN": 2.95, "HSE06": 3.01, "DD-PBE0": 3.89, "HISS": 4.06, "HSE06, relaxed": 3.04}, "0": {"r²SCAN": 3.38, "HSE06": 3.11, "DD-PBE0": 3.17, "HISS": 3.53, "HSE06, relaxed": 3.09}}, "energy_of_filling_it_from_H₂,_for_each_H,_with_electrons_at_the_conduction_edge_eV": {"from charge 0 to +1": {"r²SCAN": -0.77, "HSE06": -0.53, "DD-PBE0": -0.15, "HISS": -0.35, "HSE06, relaxed": -0.49}, "from charge +2 to +1": {"r²SCAN": -0.33, "HSE06": -0.43, "DD-PBE0": -0.87, "HISS": -0.88, "HSE06, relaxed": -0.43}}, "repeats": [{"method": "r²SCAN in VASP 6.6.1, with its usual PAW potentials (In_d, Ga_d, Zn, O and H), at 600 eV and at the same k-point and structures. Where a filled level lies within 0.5 eV of the conduction edge, the lower of a singlet and a triplet is taken. A charged cell's PBEsol start warns of BRMIX, as it begins from neutral atoms. The gases, the alignment, the gap and the edge are VASP's own, the last two from a run at Γ alone.", "cell's_gap_eV": 1.3, "formation_energy_by_charge_eV": {"+1": 2.31, "−1": 4.29}, "level_(+1/−1)_from_the_conduction_edge_eV": 0.99}], "notes": ["At charge +1, it settled outside the places or the bonding that were searched, and the values are for where it went.", "At charge +1, the film doesn't go back once the defect is undone, but in r²SCAN stays 0.06 eV over where it began.", "At charge 0, in r²SCAN, the highest filled level lies over the conduction edge or within 0.6 eV of it, so in a larger cell the band may take its electrons.", "At charge −1, in r²SCAN, HSE06 and HISS, the highest filled level lies over the conduction edge or within 0.3 eV of it, so in a larger cell the band may take its electrons."], "note_on_the_runs": "A run of rough relaxations has up to four, with the time of all and the steps of the longest.", "run_times": ["rough r²SCAN relaxations of a search, in our DFT code, 39 runs (168 atoms): 38 to 686 s each on 8 vCPUs (AMD EPYC, Intel Xeon).", "relaxations with a learned potential, and not DFT, 3 runs (168 atoms): 7 to 8 s each on one shared H100.", "rough r²SCAN relaxations of a search, in our DFT code, 32 runs (168 atoms): 108 to 2,368 s each on 4 vCPUs (AMD EPYC, Intel Xeon).", "r²SCAN relaxation and single point, in our DFT code, 6 runs (168 atoms): 172 to 343 s each on 8 vCPUs (AMD EPYC).", "single points in HSE06, DD-PBE0, HISS, with the search for lower states, in our DFT code, 3 runs (168 atoms): 45 to 109 s each on one H100.", "HSE06 relaxation and single point, in our DFT code, 3 runs (168 atoms): 21 to 33 s each on one H200.", "r²SCAN force constants by finite differences, in our DFT code, 3 runs (168 atoms): 190 to 384 s each on 8 vCPUs (AMD EPYC, Intel Xeon).", "single points in HSE06, DD-PBE0, HISS, with the search for lower states, in our DFT code, 2 runs (168 atoms): 51 to 59 s each on one H200.", "HSE06 relaxation and single point, in our DFT code, 2 runs (168 atoms): 24 to 50 s each on one H100.", "the molecule O₂ in each method, in our DFT code (2 atoms): 69 s on one H200.", "the molecule H₂ in each method, in our DFT code (2 atoms): 52 s on one H200.", "single points in r²SCAN, HSE06, DD-PBE0, HISS, with the search for lower states, in our DFT code (168 atoms): 133 s on one H200.", "single points in HSE06, with the search for lower states, in our DFT code (168 atoms): 43 s on one H200."]}